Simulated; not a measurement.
{"formula": "FrAgPaS3", "space_group": "Cmcm", "property": "relaxed structure and formation energy", "method": {"name": "r²SCAN+rVV10", "program": "dft", "known_error": "On compounds of Pa to Cm in our tests, with or without rVV10, it missed over 50 measured formation enthalpies by 0.07 to 0.08 eV per atom and 147 volumes by 2.2% on average."}, "notes": ["A learned potential took the relaxation's first steps, and DFT finished it. No distortion of lower symmetry was looked for, except any that an order of spins or orbitals brings, so the crystal may be unstable against one.", "The values with spin–orbit coupling rest on a further run, with no atom moved and the spins started along c. All the others leave it out. With Pa to Cm we haven't tested the coupling's effect on the formation energy against measurement, and it can differ much between functionals and between programs.", "The hull is built from a list of measured and predicted phases of these elements, in the same method. Most of those were relaxed by a learned potential and then loosely by DFT, which in a few left the potential's cell as it was.", "A label such as S1 counts that element's sites, in the structure's order.", "Our list of phases has no other structure of this formula, so none was compared.", "Nearly all the compounds of Fr from which the hull is built are copies of like elements' compounds, so a missing competing phase is likelier than usual.", "Few compounds of Pa have been made, so a missing competing phase is likelier than usual.", "A partly filled 5f shell has several states in r²SCAN, and a calculation can end in one that is up to 0.1 eV per atom above the lowest, with another gap and another ranking of the magnetic orders.", "The moments on protactinium are the spins alone, without the orbital moment, which opposes the spin and is usually as large or larger. The real moments on protactinium, and their order, may be quite different, or they may vanish.", "Francium and protactinium have no stable isotopes, so this crystal is radioactive.", "Its gap is called direct or indirect in the zone of the magnetic cell, which is twice as large as the crystal's primitive cell and folds its bands. r²SCAN puts the filled 5f levels of protactinium too high and the empty ones too low, so the real gap may be much wider than r²SCAN's.", "With spin–orbit coupling a gap in r²SCAN+rVV10 is usually too narrow, so it needn't be nearer the real one than the gap without.", "r²SCAN+rVV10 can choose the wrong magnetic order, or give one to a crystal that really has none."], "caution": "Some of these results are doubtful; see the notes after them.", "values": {"formation_energy_eV_per_atom": -1.462, "energy_above_hull_meV_per_atom": 48, "band_gap_eV": 0.82, "gap_is_direct": true, "least_direct_gap_eV": 0.82, "density_g_per_cm3": 6.42, "volume_Å3_per_atom": 28.39, "magnetic_order": "antiferromagnetic", "kind_of_order_is_decided_in_this_method": true, "net_moment_μB_per_formula_unit": 0.0, "formation_energy_with_spin_orbit_eV_per_atom": -1.459, "band_gap_with_spin_orbit_eV": 0.66, "dimensions_of_bonding": 3, "is_polar": false, "nearest_neighbours_Å": {"Ag–S": 2.5, "Pa–S": 2.77, "Fr–S": 3.57}, "neighbours": {"Fr": "8 S (2 at 3.57, 2 at 3.63 and 4 at 3.77 Å)", "Ag": "4 S (2 at 2.50 and 2 at 2.57 Å) and 4 Pa at 3.44 Å [AgS₄ tetrahedron, angles 105 to 128°]", "Pa": "6 S (4 at 2.77 and 2 at 2.78 Å) and 4 Ag at 3.44 Å [PaS₆ octahedron, angles 83 to 97°]", "S1": "2 Ag at 2.57 Å, 2 Pa at 2.78 Å and 2 Fr at 3.57 Å", "S2": "1 Ag at 2.50 Å, 2 Pa at 2.77 Å and 3 Fr (1 at 3.63 and 2 at 3.77 Å)"}, "shortest_distances_of_other_pairs_Å": {"Fr–Ag": 3.91}, "lowest_mixture_of_other_formulas": [{"formula": "FrPaS3", "space_group": "Pm-3m", "share_of_atoms": 0.833, "formation_energy_eV_per_atom": -1.812, "structure_is_by_analogy": true}, {"formula": "Ag", "share_of_atoms": 0.167}], "energy_above_that_mixture_meV_per_atom": 48}, "structure": {"cell": {"a": 4.162, "b": 15.401, "c": 10.63}, "sites": [["Fr", "4c", 0, 0.2589, 0.25], ["Ag", "4c", 0, 0.5443, 0.25], ["Pa", "4a", 0, 0, 0], ["S", "4c", 0, 0.9469, 0.25], ["S", "8f", 0, 0.3842, 0.5393]], "relaxed_in": "r²SCAN+rVV10", "before_relaxation": {"source": "a guess, made by putting other elements into another crystal's structure, with its cell estimated from like compounds, by learned potentials and a fit to DFT's volumes", "space_group": "Cmcm", "cell": {"a": 4.198, "b": 15.709, "c": 10.712}, "sites": [["Fr", "4c", 0, 0.2594, 0.25], ["Ag", "4c", 0, 0.5393, 0.25], ["Pa", "4a", 0, 0, 0], ["S", "4c", 0, 0.9434, 0.25], ["S", "8f", 0, 0.3862, 0.5428]]}}, "notes_on_the_results": {"notes": ["Through its 4 S, Ag shares edges with 4 Pa, and corners with 2 Ag (Ag–S–Ag 108°). Through its 6 S, Pa shares edges with 4 Ag and 2 Pa, and corners with 2 Pa (Pa–S–Pa 146°). That count leaves out Fr.", "The formation energy is relative to bcc Fr (a calculated form, as the solid has never been made), fcc Ag, tetragonal Pa and orthorhombic S₈.", "The relaxed crystal is itself among the listed phases, one built by analogy with a form of CsAgUS₃.", "Spin–orbit coupling changes the gap by at most a third, and on average narrows the direct gaps by under a third of the least one, so the bands are taken not to be inverted by it. Its band edges weren't searched for again with spin–orbit coupling, so its gap with that may be too wide."]}, "run_times": {"relaxation_and_ground_state": ["The learned potential PET-MAD, first guess at the structure, which DFT may not use (12 atoms): 16 s on 4 vCPUs (Intel Xeon).", "r²SCAN+rVV10 single point, 2 runs (12 atoms): 93 s (144 k-points, light settings) and 2.7 min (48 k-points, spin-polarised) on 4 vCPUs (Intel Xeon).", "r²SCAN+rVV10 single point, 13 runs (spin-polarised): from 36 s (12 atoms, 144 k-points, light settings) to 5.8 min (24 atoms, 72 k-points, light settings) on 16 vCPUs (Intel Xeon), summing to 33 min.", "r²SCAN+rVV10 relaxation, 2 runs (spin-polarised): 3.5 min (12 atoms, 120 k-points, 7 steps) and 12 min (24 atoms, 36 k-points, 9 steps) on 16 vCPUs (Intel Xeon).", "r²SCAN+rVV10 single point with band energies, 3 runs (24 atoms, spin-polarised): from 3.9 min (20 k-points, bands at 16 k-points) to 7.2 min (60 k-points, bands at 33 k-points) on 16 vCPUs, summing to 17 min.", "r²SCAN+rVV10+SOC single point with band energies (24 atoms, 20 k-points, bands at 16 k-points): 26 min on 16 vCPUs (Intel Xeon).", "Together these used 25 vCPU-hours."]}}